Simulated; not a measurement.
{"reaction": "TaF5(NHMe2) → TaF5 + HNMe2", "what": "Loss of NHMe2 from (dimethylamine)pentafluorotantalum as a neutral molecule, in the gas", "ligands": {"NHMe2": "dimethylamine"}, "about": "Each species is calculated as one uncharged molecule in vacuum, in its lowest form found, whatever its form in a real solid, liquid or vapour. Molecules are chosen to fill series, and some have never been made.", "series": ["Loss of L from TaF5L as a neutral molecule, in the gas"], "method": {"program": "The DFT code, in Gaussian basis sets, with all electrons and scalar relativity (X2C).", "structures": "Shapes, conformers and spins were searched with the learned potential OrbMol-v2. The lowest few of each spin were then relaxed in PBE0-D3(BJ), which also gave the harmonic vibrations. That used x2c-TZVPPall on C and H, and the energies' basis on other atoms.", "energies": "Single points on those structures, each with a search for lower electronic states, in x2c-TZVPPall (quadruple zeta from K on) with added diffuse functions, and with no counterpoise correction. Open shells are unrestricted, and so is a singlet where that lowers it. Each species has the spin that is lowest in ωB97M-V, which is the main method. ωB97M(2) is a double hybrid.", "CCSD(T)": "On restricted Hartree–Fock orbitals, in x2c-TZVPPall, plus MP2's change on going to x2c-QZVPPall with added diffuse functions. Hf to Hg instead have cc-pwCVTZ-PP and cc-pwCVQZ-PP, with core potentials. The valence is correlated, with any shells just under it, and the rest is frozen. It isn't extrapolated to a complete basis.", "thermal_terms": "An ideal gas at 1 bar, of rigid rotors with PBE0-D3(BJ)'s unscaled harmonic vibrations. The entropy of modes under about 100 cm⁻¹ is damped by Grimme's formula. Only one conformer counts, so entropies and free energies of floppy molecules are rough. All the methods share these terms, and the spin–orbit shift.", "charges_and_bond_orders": "Intrinsic charges and spin populations come from the DFT code's own form of intrinsic atomic orbitals, and bond orders are Wiberg–Mayer indices in similar orbitals.", "spin_orbit_coupling": "Its shift is that of self-consistent two-component PBE0, in a triple-zeta basis with spin–orbit core potentials on heavy atoms. A light degenerate radical has its first-order lowering instead, and a free F, Cl or Br atom has its hydride's shift plus that lowering (an atom's from the DFT code's built-in PBE atom)."}, "check_against_measurements": "This reaction counts as unchecked, as the check had too few cases like it. On 25 measured binding enthalpies of neutral ligands (mostly CO on transition metals, and amines and ethers on group 13), ωB97M-V is off by a mean of 13 kJ/mol (12%), and misses the marks that were set beforehand.", "check_of_the_search": "Of 139 random reactions that were searched again, with 2.5 times the effort and other random starts, 0 of 263 species and 2 of 32 saddles came out over 4 kJ/mol lower. The largest fall in a barrier was 41 kJ/mol (13%). The reaction enthalpies moved by a mean of 0.1 kJ/mol (0.04%). That leaves out 1 whose repeat hadn't ended.", "products_less_reactants": {"enthalpy_at_298_K_kJ_per_mol": {"ωB97M-V": 147.6, "PBE0-D3(BJ)": 136.7, "r²SCAN-D4": 140.5, "ωB97M(2)": 152.7, "CCSD(T)": 153.6}, "agreement": "The 5 values agree on its sign. They span 17 kJ/mol, or 11% of ωB97M-V's.", "its_parts_kJ_per_mol": {"ωB97M-V electronic energy": 157.7, "spin–orbit shift": -0.5, "PBE0-D3(BJ) zero-point energy": -10.3, "heating to 298 K": 0.8}, "PBE0-D3(BJ)_entropy_at_298_K_J_per_mol_K": 166, "ωB97M-V_Gibbs_energy_at_1_bar_kJ_per_mol": {"298 K": 98, "500 K": 64, "700 K": 31}, "D3(BJ)_dispersion's_part_of_PBE0's_value_kJ_per_mol": 15.4}, "the_broken_bond_in_PBE0-D3(BJ)": {"ligand": "NHMe2", "distances_Å": {"Ta–N": 2.325}, "bond_order": 0.37, "relaxed_force_constant_N_per_m": 122, "ligand's_intrinsic_charge_e": 0.24, "ligand's_Bader_charge_e": 0.15, "electronic_energy_to_part_the_unrelaxed_fragments_kJ_per_mol": 191, "their_relaxation_afterwards_kJ_per_mol": {"the rest": -40, "the ligand": -4}}, "ceilings_on_the_rate": {"method": "A rough ceiling, as no path was searched: the equilibrium constant, times the rate at which the two products would rejoin if every collision of hard spheres 5 Å across did so, and at most kT/h. A barrier to rejoining, a change of spin or the need to line up makes the real rate lower, perhaps by powers of ten. It's the forward rate alone, in the high-pressure limit, so a small molecule at a reactor's pressure can be far slower, and a surface far faster. The rates aren't checked against measurements, and an error of 10 kJ/mol changes one 8-fold at 300 °C. The methods share their entropies, whose error can be tenfold too, and isn't in the spread.", "200 °C": {"log10_of_the_rate_per_s": {"ωB97M-V": 2.2, "PBE0-D3(BJ)": 3.4, "r²SCAN-D4": 3.0, "ωB97M(2)": 1.7, "CCSD(T)": 1.6}, "spread_across_methods_in_powers_of_ten": 1.9, "in_ωB97M-V": {"set_by": "the products' parting", "ΔH_kJ_per_mol": 145, "log10_of_the_prefactor_of_exp(−ΔH/RT)_per_s": 18.3}}, "300 °C": {"log10_of_the_rate_per_s": {"ωB97M-V": 5.0, "PBE0-D3(BJ)": 6.0, "r²SCAN-D4": 5.7, "ωB97M(2)": 4.6, "CCSD(T)": 4.5}, "spread_across_methods_in_powers_of_ten": 1.5, "in_ωB97M-V": {"set_by": "the products' parting", "ΔH_kJ_per_mol": 144, "log10_of_the_prefactor_of_exp(−ΔH/RT)_per_s": 18.1}}, "400 °C": {"log10_of_the_rate_per_s": {"ωB97M-V": 7.0, "PBE0-D3(BJ)": 7.8, "r²SCAN-D4": 7.5, "ωB97M(2)": 6.6, "CCSD(T)": 6.5}, "spread_across_methods_in_powers_of_ten": 1.3, "in_ωB97M-V": {"set_by": "the products' parting", "ΔH_kJ_per_mol": 142, "log10_of_the_prefactor_of_exp(−ΔH/RT)_per_s": 18.0}}}, "species": [{"species": "TaF5(NHMe2)", "name": "(dimethylamine)pentafluorotantalum", "formula": "C2H7F5NTa", "spin": "singlet", "starts_relaxed": {"by the learned potential": 40, "by DFT, until clearly higher": 2}, "in_PBE0-D3(BJ)": {"bonds_to_the_centre": [{"ligand": "F", "count": 4, "distances_Å": {"Ta–F": 1.887}, "bond_order": 0.76, "relaxed_force_constant_N_per_m": 405, "ligand's_intrinsic_charge_e": -0.5}, {"ligand": "F", "count": 1, "distances_Å": {"Ta–F": 1.854}, "bond_order": 0.84, "relaxed_force_constant_N_per_m": 474, "ligand's_intrinsic_charge_e": -0.45}, {"ligand": "NHMe2", "count": 1, "distances_Å": {"Ta–N": 2.325}, "bond_order": 0.37, "relaxed_force_constant_N_per_m": 122, "ligand's_intrinsic_charge_e": 0.24}], "angles_degrees": {"F–Ta–F": [88, 89, 98, 99, 163], "F–Ta–N": [79, 84, 85, 176]}, "centre's_charge_e": {"intrinsic": 2.19, "Bader": 3.25}, "dipole_moment_D": 5.21, "highest_filled_level_eV": -9.53, "orbital_gap_eV": 7.99, "zero_point_energy_kJ_per_mol": 282.8, "entropy_at_298_K_J_per_mol_K": 456, "strongest_harmonic_infrared_bands_[cm⁻¹,km/mol]": [[221, 68], [636, 454], [676, 156], [707, 56], [3055, 62]], "atoms_Å": "Ta 0.000 0.000 0.000; F -1.290 0.667 -1.205; F -0.473 1.368 1.210; F -1.018 -1.360 0.743; F 1.587 -0.264 0.971; F 0.769 -0.965 -1.418; C 1.537 1.649 -2.318; N 1.137 1.812 -0.912; C 2.245 2.324 -0.093; H 2.304 0.880 -2.383; H 0.678 1.333 -2.906; H 1.931 2.587 -2.717; H 0.392 2.502 -0.885; H 3.043 1.585 -0.072; H 2.629 3.259 -0.507; H 1.898 2.488 0.925"}}, {"species": "TaF5", "name": "tantalum pentafluoride", "formula": "F5Ta", "spin": "singlet", "starts_relaxed": {"by the learned potential": 16, "by DFT, until clearly higher": 3}, "in_PBE0-D3(BJ)": {"bonds_to_the_centre": [{"ligand": "F", "count": 2, "distances_Å": {"Ta–F": 1.873}, "bond_order": 0.8, "relaxed_force_constant_N_per_m": 454, "ligand's_intrinsic_charge_e": -0.48}, {"ligand": "F", "count": 3, "distances_Å": {"Ta–F": 1.839}, "bond_order": 0.87, "relaxed_force_constant_N_per_m": 495, "ligand's_intrinsic_charge_e": -0.44}], "angles_degrees": {"F–Ta–F": [90, 120, 180]}, "centre's_charge_e": {"intrinsic": 2.27, "Bader": 3.25}, "dipole_moment_D": 0.01, "highest_filled_level_eV": -12.26, "orbital_gap_eV": 9.85, "zero_point_energy_kJ_per_mol": 29.5, "entropy_at_298_K_J_per_mol_K": 350, "strongest_harmonic_infrared_bands_[cm⁻¹,km/mol]": [[105, 9], [208, 47], [241, 27], [664, 292], [715, 344]], "atoms_Å": "Ta 0.000 0.000 0.000; F 1.099 0.159 1.508; F -1.099 -0.156 -1.509; F -0.525 1.751 0.200; F -0.945 -1.343 0.828; F 1.469 -0.407 -1.029"}}, {"species": "HNMe2", "name": "dimethylamine", "formula": "C2H7N", "smiles": "CNC", "spin": "singlet"}], "run_times": ["search over shapes, conformers and spins, with the learned potential OrbMol-v2, 3 runs (6 to 16 atoms): 14 to 104 s each on 4 vCPUs (AMD EPYC).", "PBE0-D3(BJ) relaxations and vibrations, in the DFT code (16 atoms): 460 s on 8 vCPUs (AMD EPYC).", "single points in four functionals, with PBE0's charges and bond orders, in the DFT code (16 atoms): 205 s on 8 vCPUs (AMD EPYC).", "PBE0-D3(BJ) relaxations and vibrations, in the DFT code, 2 runs (6 to 10 atoms): 17 to 264 s each on 4 vCPUs (AMD EPYC).", "single points in four functionals, with PBE0's charges and bond orders, in the DFT code, 2 runs (6 to 10 atoms): 28 to 43 s each on 4 vCPUs (AMD EPYC).", "PBE0 single points without and with spin–orbit coupling, in the DFT code (16 atoms): 21 s on 8 vCPUs (AMD EPYC).", "CCSD(T) in a triple-zeta basis, and MP2 in a quadruple-zeta one, in the DFT code (16 atoms): 525 s on 32 vCPUs (AMD EPYC).", "PBE0 single points without and with spin–orbit coupling, in the DFT code, 2 runs (6 to 10 atoms): 4 s each on 4 vCPUs (AMD EPYC).", "CCSD(T) in a triple-zeta basis, and MP2 in a quadruple-zeta one, in the DFT code (6 atoms): 29 s on 16 vCPUs (AMD EPYC).", "CCSD(T) in a triple-zeta basis, and MP2 in a quadruple-zeta one, in the DFT code (10 atoms): 11 s on 8 vCPUs (AMD EPYC).", "PBE0-D3(BJ) single points of the two unrelaxed fragments, in the DFT code (6 atoms): 16 s on 4 vCPUs (AMD EPYC)."]}